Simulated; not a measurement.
{"material": "amorphous Lu₀.₈Hf₀.₂O₁.₆ on monolayer WS₂", "family": "amorphous insulators on monolayer channels", "design": {"channel": "WS2", "host": "Lu", "guest": "Hf", "share": 0.2, "nitrogen": 0}, "what": "one cell of amorphous Lu₀.₈Hf₀.₂O₁.₆", "formula": "Hf8Lu32O64", "method": "Quenched from the melt with the learned potential PET-MAD, which also gave the vibrations, and relaxed with its cell in r²SCAN (our DFT code). The gap with vibrations is from one snapshot, so its difference from the gap at rest is noisy. A gap is at Γ. It passes over one filled level for every 20 anions, and up to as many empty ones that are spread over fewer than ten atoms. The optical permittivity is from r²SCAN in VASP.", "check_against_measurements": {"summary": "This method failed its check, against 20 barriers for holes by photoemission on MoS₂ and WS₂ of one or more layers. A change of insulator was 1.31 eV off (root mean square), where 0.5 was allowed and predicting no change gives 1.28. The values were 1.0 eV off, and the worst, one each of TiO₂ and ZnO, 2.5 eV. Three changes of channel on silica were 0.95 eV off, against 0.57. Six conduction edges by internal photoemission were from 0.4 eV too low to 1.4 eV too high. These figures are from before hydrogen was tethered to the anions in the melt. The channel's gap, which the barrier for electrons subtracts, is unchecked, as are the density, the permittivity and the bonds.", "properties": {}}, "caveats": ["By our own rule, a cell is partly crystallised if its cations' strongest Bragg peak is over half a perfect crystal's. Glassy ones have 0.15 to 0.4 of it, and some lie between.", "The hybrid's gaps of these glasses can miss those of real films by about 2 eV either way. Silica's is 9.9 eV against a measured 8.9 (Afanas'ev and Stesmans, 2000)."], "quench_ps": 13.8, "partly_crystallised": true, "density_g_cm3": 9.176, "optical_permittivity_zz": 3.696, "gap_ev": {"r2scan": 4.11, "hse06": 5.234, "dielectric_dependent_pbe0": 6.164, "dielectric_dependent_pbe0_with_vibrations": 6.162}, "cations": {"Hf": {"anions_around": 5.875, "median_bond_angstrom": 2.096}, "Lu": {"anions_around": 6.188, "median_bond_angstrom": 2.231}}, "largest_force_left_ev_angstrom": 0.028, "structure_from_learned_potential": {"lattice_angstrom": [[11.32, 0.0, 0.0], [0.0, 11.32, 0.0], [0.0, 0.0, 11.32]], "sites_fractional": [["Hf", 0.0775, 0.7852, 0.05], ["O", 0.752, 0.2024, 0.6262], ["O", 0.3526, 0.915, 0.3245], ["Lu", 0.5052, 0.5268, 0.5264], ["Lu", 0.9962, 0.1894, 0.8583], ["O", 0.54, 0.0268, 0.4902], ["O", 0.4767, 0.7251, 0.202], ["Lu", 0.445, 0.3832, 0.2546], ["O", 0.4204, 0.7967, 0.9315], ["O", 0.4037, 0.805, 0.5485], ["O", 0.9952, 0.7152, 0.9026], ["Lu", 0.3513, 0.1755, 0.7629], ["O", 0.7735, 0.8914, 0.5499], ["O", 0.005, 0.1324, 0.0521], ["Lu", 0.3865, 0.7232, 0.3747], ["Hf", 0.179, 0.0752, 0.0394], ["Lu", 0.8602, 0.0356, 0.6295], ["O", 0.9196, 0.1002, 0.4661], ["Hf", 0.5597, 0.8975, 0.9002], ["Lu", 0.4856, 0.1472, 0.035], ["O", 0.2119, 0.5166, 0.8989], ["Hf", 0.2446, 0.5249, 0.7203], ["Lu", 0.8914, 0.5121, 0.2072], ["O", 0.561, 0.8335, 0.7353], ["O", 0.5919, 0.6853, 0.453], ["O", 0.5653, 0.9455, 0.0912], ["O", 0.1024, 0.1083, 0.3102], ["Lu", 0.3708, 0.7851, 0.7329], ["O", 0.1533, 0.9244, 0.1484], ["O", 0.0898, 0.3175, 0.4738], ["O", 0.907, 0.8841, 0.0843], ["O", 0.8433, 0.4967, 0.027], ["Lu", 0.1477, 0.8848, 0.3402], ["Lu", 0.2847, 0.3478, 0.4995], ["O", 0.9446, 0.3618, 0.8203], ["Lu", 0.5236, 0.4199, 0.8075], ["O", 0.3111, 0.5371, 0.5482], ["O", 0.2938, 0.359, 0.7093], ["Lu", 0.8456, 0.2649, 0.4421], ["Hf", 0.9959, 0.6947, 0.7103], ["O", 0.6403, 0.449, 0.2188], ["Hf", 0.8041, 0.4353, 0.7118], ["Lu", 0.578, 0.2112, 0.5393], ["Lu", 0.1003, 0.1314, 0.5022], ["Lu", 0.3824, 0.6108, 0.978], ["O", 0.4735, 0.3483, 0.4608], ["Lu", 0.35, 0.987, 0.515], ["O", 0.04, 0.1041, 0.6884], ["O", 0.7226, 0.833, 0.9371], ["Lu", 0.0057, 0.5066, 0.9399], ["Lu", 0.7107, 0.2688, 0.1802], ["Lu", 0.8965, 0.9066, 0.8929], ["Lu", 0.1878, 0.5598, 0.2051], ["O", 0.09, 0.411, 0.0858], ["O", 0.3243, 0.9781, 0.717], ["O", 0.2992, 0.1654, 0.5548], ["O", 0.0921, 0.9402, 0.9164], ["O", 0.1626, 0.9477, 0.5205], ["O", 0.8375, 0.0724, 0.8279], ["O", 0.7101, 0.692, 0.1228], ["O", 0.4644, 0.5491, 0.3405], ["O", 0.7968, 0.6151, 0.3313], ["O", 0.8638, 0.4226, 0.5437], ["O", 0.2431, 0.2157, 0.1258], ["O", 0.5215, 0.2425, 0.713], ["O", 0.0224, 0.6408, 0.1295], ["O", 0.6835, 0.2047, 0.376], ["Lu", 0.8453, 0.7783, 0.4166], ["O", 0.3473, 0.4747, 0.108], ["O", 0.8453, 0.5945, 0.7774], ["Lu", 0.9477, 0.0381, 0.2144], ["Lu", 0.0212, 0.5048, 0.4938], ["O", 0.1878, 0.1833, 0.8871], ["O", 0.9639, 0.877, 0.3188], ["O", 0.7602, 0.0528, 0.1976], ["O", 0.0704, 0.5297, 0.6818], ["O", 0.5201, 0.1994, 0.2137], ["O", 0.1774, 0.7423, 0.7227], ["O", 0.2632, 0.3839, 0.3133], ["O", 0.9615, 0.6839, 0.537], ["O", 0.632, 0.4767, 0.6522], ["O", 0.5574, 0.5489, 0.945], ["Lu", 0.3683, 0.8627, 0.1271], ["Lu", 0.6025, 0.0435, 0.3048], ["O", 0.2423, 0.7161, 0.0699], ["O", 0.6828, 0.8538, 0.305], ["O", 0.8877, 0.309, 0.2577], ["O", 0.9537, 0.8707, 0.7145], ["Lu", 0.6797, 0.1852, 0.827], ["O", 0.7011, 0.37, 0.8383], ["Lu", 0.1027, 0.2973, 0.2513], ["Lu", 0.252, 0.3498, 0.9937], ["Lu", 0.598, 0.8465, 0.5527], ["Hf", 0.6228, 0.6257, 0.2712], ["O", 0.2096, 0.7058, 0.3272], ["O", 0.4184, 0.2873, 0.9219], ["O", 0.3459, 0.0161, 0.0189], ["O", 0.4019, 0.5959, 0.7718], ["Hf", 0.7285, 0.87, 0.1336], ["O", 0.6637, 0.2075, 0.0124], ["O", 0.0462, 0.49, 0.3117], ["Lu", 0.7265, 0.6152, 0.9502], ["Lu", 0.1367, 0.9413, 0.7245], ["O", 0.5351, 0.0628, 0.8611]]}, "structure_after_r2scan": {"lattice_angstrom": [[11.573, 0.063, 0.037], [0.063, 11.18, -0.242], [0.037, -0.242, 11.266]], "sites_fractional": [["Hf", 0.0807, 0.7842, 0.043], ["O", 0.7636, 0.225, 0.6384], ["O", 0.3482, 0.9179, 0.3178], ["Lu", 0.5261, 0.5492, 0.5374], ["Lu", 0.9983, 0.1966, 0.8519], ["O", 0.541, 0.0373, 0.486], ["O", 0.4652, 0.7135, 0.1848], ["Lu", 0.4443, 0.3892, 0.2712], ["O", 0.4347, 0.7925, 0.9277], ["O", 0.4218, 0.8004, 0.5353], ["O", 0.991, 0.7084, 0.9004], ["Lu", 0.3449, 0.1724, 0.7606], ["O", 0.7792, 0.8975, 0.5468], ["O", 0.9925, 0.1041, 0.0263], ["Lu", 0.3787, 0.7293, 0.3611], ["Hf", 0.1749, 0.0703, 0.0287], ["Lu", 0.8638, 0.0378, 0.6357], ["O", 0.9207, 0.1031, 0.4749], ["Hf", 0.5726, 0.8959, 0.9012], ["Lu", 0.4833, 0.1497, 0.0395], ["O", 0.2236, 0.5222, 0.9065], ["Hf", 0.2357, 0.5506, 0.7253], ["Lu", 0.9097, 0.5009, 0.1987], ["O", 0.5767, 0.8399, 0.7295], ["O", 0.6415, 0.6801, 0.4633], ["O", 0.5619, 0.9478, 0.0991], ["O", 0.0975, 0.1056, 0.3151], ["Lu", 0.3937, 0.7844, 0.7295], ["O", 0.1382, 0.9345, 0.1469], ["O", 0.0862, 0.3119, 0.4743], ["O", 0.9118, 0.8721, 0.0915], ["O", 0.8534, 0.4832, 0.0226], ["Lu", 0.144, 0.8862, 0.3363], ["Lu", 0.2823, 0.348, 0.5113], ["O", 0.9364, 0.3631, 0.8104], ["Lu", 0.4953, 0.4133, 0.7883], ["O", 0.2196, 0.5244, 0.549], ["O", 0.3106, 0.3716, 0.7146], ["Lu", 0.8599, 0.2705, 0.4391], ["Hf", 0.9385, 0.6868, 0.7232], ["O", 0.6343, 0.4536, 0.2135], ["Hf", 0.7977, 0.4072, 0.7022], ["Lu", 0.589, 0.2417, 0.5425], ["Lu", 0.0998, 0.1272, 0.5095], ["Lu", 0.3946, 0.6189, 0.0206], ["O", 0.4646, 0.3636, 0.4683], ["Lu", 0.3554, 0.9893, 0.5139], ["O", 0.0428, 0.0914, 0.6928], ["O", 0.7368, 0.8689, 0.9415], ["Lu", 0.0144, 0.5103, 0.9336], ["Lu", 0.71, 0.2742, 0.1879], ["Lu", 0.9089, 0.9399, 0.9115], ["Lu", 0.1823, 0.5604, 0.2074], ["O", 0.0884, 0.4078, 0.0851], ["O", 0.3245, 0.9732, 0.711], ["O", 0.2881, 0.1639, 0.5632], ["O", 0.1076, 0.9227, 0.9116], ["O", 0.1708, 0.942, 0.5171], ["O", 0.8366, 0.0913, 0.8272], ["O", 0.6879, 0.6897, 0.1], ["O", 0.4756, 0.5661, 0.3547], ["O", 0.804, 0.6217, 0.2979], ["O", 0.874, 0.4305, 0.5455], ["O", 0.2273, 0.2128, 0.125], ["O", 0.5193, 0.2245, 0.7132], ["O", 0.0319, 0.6356, 0.1207], ["O", 0.6926, 0.214, 0.3786], ["Lu", 0.8469, 0.7693, 0.4173], ["O", 0.3438, 0.4726, 0.1248], ["O", 0.8026, 0.5889, 0.7724], ["Lu", 0.9492, 0.0314, 0.2155], ["Lu", 0.0404, 0.5095, 0.5053], ["O", 0.185, 0.1884, 0.8847], ["O", 0.9634, 0.8762, 0.327], ["O", 0.7638, 0.0445, 0.1999], ["O", 0.054, 0.5498, 0.7226], ["O", 0.5201, 0.2051, 0.222], ["O", 0.2163, 0.7358, 0.7305], ["O", 0.2667, 0.3775, 0.3223], ["O", 0.9516, 0.6815, 0.5447], ["O", 0.6299, 0.4298, 0.6249], ["O", 0.5298, 0.542, 0.9254], ["Lu", 0.3748, 0.876, 0.1237], ["Lu", 0.6054, 0.0477, 0.3034], ["O", 0.2443, 0.7299, 0.0789], ["O", 0.6717, 0.8447, 0.3002], ["O", 0.8918, 0.3045, 0.2527], ["O", 0.9475, 0.8701, 0.729], ["Lu", 0.6736, 0.1902, 0.8361], ["O", 0.6842, 0.3824, 0.8419], ["Lu", 0.1109, 0.2936, 0.2622], ["Lu", 0.2528, 0.3513, 0.9969], ["Lu", 0.6076, 0.856, 0.5436], ["Hf", 0.6308, 0.6327, 0.267], ["O", 0.206, 0.7051, 0.3339], ["O", 0.4154, 0.2823, 0.9234], ["O", 0.3416, 0.0213, 0.0152], ["O", 0.4187, 0.5876, 0.6982], ["Hf", 0.732, 0.8643, 0.1288], ["O", 0.659, 0.2119, 0.0207], ["O", 0.0508, 0.4912, 0.3183], ["Lu", 0.71, 0.5595, 0.9453], ["Lu", 0.1409, 0.9145, 0.7163], ["O", 0.5398, 0.06, 0.8706]]}, "run_times": ["r²SCAN and HSE06 on the channel in our DFT code, 2 runs (3 to 12 atoms): 22 to 28 s each on 16 vCPUs (AMD EPYC, Intel Xeon).", "melt, quench and vibrations of the glass with PET-MAD, 6 runs (104 atoms): 2,492 to 2,646 s each on 4 vCPUs (AMD EPYC).", "r²SCAN relaxation of the glass in our DFT code, 6 runs (104 atoms): 141 to 782 s each on 16 vCPUs (AMD EPYC, Intel Xeon).", "levels of the glass in our DFT code, once with HSE06 and twice with dielectric-dependent PBE0, 6 runs (104 atoms): 577 to 1,160 s each on 16 vCPUs (AMD EPYC, Intel Xeon).", "melt and quench of the film with PET-MAD, 16 runs (116 atoms): 1,221 to 2,185 s each on 4 vCPUs (AMD EPYC, Intel Xeon).", "relaxation of the sheet on the film with PET-MAD and D3, 16 runs (152 atoms): 418 to 865 s each on 4 vCPUs (AMD EPYC).", "r²SCAN+rVV10 relaxation of the stack in our DFT code, 15 runs (152 atoms): 86 to 176 s each on 16 vCPUs (AMD EPYC).", "r²SCAN+rVV10 relaxation of the stack in our DFT code, with no result as it stopped with an error, 2 runs: 186 to 272 s each on 16 vCPUs (AMD EPYC)."]}